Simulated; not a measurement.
{"formula": "Ag5Au2Sn", "space_group": "Pbam", "property": "Mössbauer parameters", "of": {"nucleus": "119Sn"}, "method": {"name": "r²SCAN", "program": "dft", "known_error": "In our tests its isomer shifts missed 27 measured ones by 0.12 mm/s on average, and its splittings were typically a quarter off, and too large for tin(II)."}, "notes": ["The parameters are for atoms at rest. Velocities are for the γ ray of 23.87 keV. The splitting has the sign of eQVzz, for the excited level's tabulated quadrupole moment Q of −132 mb (Stone, IAEA, INDC(NDS)-0833, 2021).", "The isomer shift is against CaSnO₃ or SnO₂, from the density at the nucleus by a straight line that is fitted to the measured shifts of 27 sites. How well it ranks similar crystals hasn't been tested.", "Spin–orbit coupling is left out, which can move the gradients at and beside Au and Sn. In our tests it moved some heavy elements' by next to nothing, and Bi's in Bi₂Se₃ by over half."], "structure": {"cell": {"a": 5.873, "b": 11.807, "c": 4.162}, "sites": [["Ag", "2a", 0, 0, 0], ["Ag", "4g", 0.0207, 0.2491, 0], ["Ag", "4h", 0.2299, 0.8702, 0.5], ["Au", "4h", 0.2397, 0.6249, 0.5], ["Sn", "2c", 0, 0.5, 0]], "relaxed_in": "r²SCAN", "starting_structure": "a calculated one from the Alexandria database"}, "values": {"sites": {"Sn": {"isomer_shift_mm_per_s": 2.06, "quadrupole_splitting_mm_per_s": 0.26, "Vzz_1e21_V_per_m2": -3.07, "asymmetry": 0.49, "Vzz_axis": "at 72° to its shortest bond (to Au)"}}}, "ground_state": {"method": "r²SCAN", "program": "dft", "energy_above_hull_meV_per_atom": 26, "magnetic_order": "none"}, "notes_on_the_results": {"notes": ["At Sn, a coarser mesh of k-points changes the quadrupole splitting by 0.02 mm/s.", "By Löwdin's projections, Sn's valence shell holds 1.67 s and 3.15 p electrons, of which the p orbital along the axis of Vzz holds 1.09 electrons, and the two across it 1.03 each on average. These counts move charge from anions to cations, so they compare only between sites with like neighbours, and to about 0.03 electron. In our tests an imbalance of under 0.2 electron followed the gradient poorly. In a few test crystals an s electron was worth about +3.6 mm/s of shift, and a p electron −0.4."]}, "run_times": {"this_property": ["r²SCAN single point with electric field gradients, 2 runs (16 atoms): 22 s (288 k-points) and 37 s (640 k-points) on 16 vCPUs (Intel Xeon).", "r²SCAN single point (16 atoms, 288 k-points): 40 s on 16 vCPUs (Intel Xeon).", "Together these used 26 vCPU-minutes."]}}